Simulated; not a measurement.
{"film": "amorphous Ga–Zn oxide (Ga:Zn = 1:5)", "defect": "an oxygen vacancy", "method": "Plane-wave PAW DFT in VASP 6.6.1, with the potentials In_d, Ga_d_GW, Zn, O and H, at 450 eV, in a periodic amorphous cell of about 72 metal atoms, made self-consistent at the one k-point (¼, ¼, ¼). Each run begins with a rough one in PBEsol, which in a charged cell gives a BRMIX warning, as it starts from neutral atoms. Every run is a single point at a structure that r²SCAN relaxed in our DFT code, in a cell that a learned potential had quenched. A defect's structure is a minimum from a search about one site. It needn't be the lowest there, nor its charge the stable one. The cell has one defect for about 100 O, and a uniform background cancels any charge. Its O are matched to the perfect film's by the least movement, which also names any vacant site, and a distance from the defect is from the nearest of that site and its H. The O K edge is the absorption of X-rays by one O's 1s electron, in the dipole approximation, as the mean of three polarisations. The cell is made self-consistent, without spin, with a whole 1s electron or half of one taken from that O and from the cell, in the meta-GGA r²SCAN or LAK. With that density held, the empty levels are found at four special k-points. A line's energy is its level, plus the cost in total energy of the whole hole in the same functional, plus one constant for each method, which puts crystalline ZnO's highest peak at 537.6 eV, the median of seven published spectra, which span 1.1 eV. Lines are Gaussians, 1 eV wide at half height, and there are no vibrations or excitations of a second electron. Everything is for 528 to 548 eV. The edge is where the cross-section first reaches 0.25 Mb, the mean energy is weighted by it, and a peak is a maximum that stands out by 3% of the highest. An initial-state shift is the depth of r²SCAN's 1s level with no hole, less the mean in the perfect cell. For that, the levels of the half of the atoms that lie furthest from the defect are aligned with the perfect cell's. The O is the hydroxyl's, or at a vacancy the one within 4 Å whose level the vacancy changes most, up or down. It's compared with the O at the same site of the perfect film. A film's spectrum would be the mean over all its O. In, Ga and Zn count as bonded to O within 2.65, 2.35 and 2.5 Å, and to H within 2.45, 2.2 and 2.25, and H to O within 1.3.", "film's_making": "The film is modelled by 7 cubic, periodic and stoichiometric cells of 150 atoms, with no surface and no hydrogen of their own. A learned potential cooled each from a melt, at 30 K/ps from 1,900 to 700 K, at no pressure. Most compositions were cooled more slowly, but those like this one then tend to crystallise. 1 more of this film's cells was dropped for beginning to crystallise. r²SCAN relaxed the cells to zero pressure, though a cube keeps a shear stress of about 1 GPa, and aged them: it put a vacancy (neutral, and +2) or a proton at each O, or a hydride beside each metal atom, relaxed, undid that and relaxed again, and kept any form that was over 0.04 eV lower with no O–O or metal–metal bond. A wider search can still find lower ones. A sputtered or ALD film isn't made so, and its structure may differ.", "known_errors": "At three sites in r²SCAN with a whole hole, a 3×3×3 mesh in place of the four k-points changed the cross-section by 1% on average, and moved the edge and peaks by at most 0.1 eV, though a faint peak can come or go. No larger cell was tried, and no second code has repeated a spectrum.", "lab_check": "Six measured peaks of crystalline β-Ga₂O₃, In₂O₃ and Mg(OH)₂ were compared with our nearest ones. On the scale that we had fixed beforehand, from the highest peaks of ZnO and MgO, r²SCAN's with a whole hole were 1.0 eV off on average, or 30% of the peaks' spacing, which misses our bar of 15%. That matched different peaks of MgO, so after seeing the spectra we set the scale here on ZnO alone. On it the miss is 0.5 eV (15%) with a whole hole in either functional, which is no fresh test. Half a hole does as well on the oxides, but gives no separate first peak in the hydroxide. The heights weren't checked, and we found no measured spectrum of a film like these or of a defect.", "series": "O K edges: oxygen vacancies in amorphous Ga–Zn oxide (Ga:Zn = 1:5)", "cell": {"name": "cell 5, site 116", "atoms_with_no_defect": "Ga12 Zn60 O78", "side_Å": 12.34, "film's_density_g/cm³": 5.27}, "charge": "0", "metals_about_the_vacant_site_in_the_perfect_film": "GaZn3", "atoms_within_4_Å_of_the_defect_or_described_below,_by_their_numbers_in_this_cell,_xyz_in_Å": "the vacant site: 0.00 0.00 0.00; Zn 49: 1.25 -0.59 -0.25; Zn 68: -0.32 1.68 -0.64; Zn 21: 0.17 0.84 1.65; O 141: 0.91 -2.55 0.27; O 126: -1.74 0.95 2.13; O 96: 1.65 -1.12 -2.14; O 146: 0.21 2.83 0.91; Ga 1: -0.86 -2.91 0.05; O 136: 1.42 -0.25 2.73; O 108: -0.16 1.87 -2.56; O 122: -1.59 -2.30 -1.55; O 78: -1.85 -2.22 1.41; O 114: 3.20 -0.37 0.54; O 98: -2.25 2.45 -0.61; Zn 60: -0.24 -1.84 -2.86; Zn 25: -2.89 -0.61 1.75; Zn 24: 1.08 0.51 -3.25; Zn 28: -2.46 2.66 1.36; Zn 34: -3.59 1.13 -1.06; Zn 23: -3.38 -1.53 -1.32; Zn 66: -1.78 0.99 -3.38; Zn 18: 1.30 -3.10 2.10; Zn 57: 3.57 1.54 0.81", "about_this_form": ["In r²SCAN this form's highest filled level lies 0.3 to 0.7 eV under the conduction edge. ", "The film doesn't go back once this defect is undone, so its changes include a lasting rearrangement."], "O": "atom 78", "is": "the most changed O within 4 Å", "neighbours_(and_how_many_O_each_metal_has)": "Ga at 1.81 Å (4 O), Zn at 1.95 Å (4 O), Zn at 1.95 Å (4 O)", "from_the_defect_Å": 3.22, "in_the_perfect_film": "Ga at 1.82 Å (4 O), Zn at 1.99 Å (4 O), Zn at 2.07 Å (4 O), Zn at 2.10 Å (4 O)", "moved_from_there_Å": 0.08, "initial-state_shift_in_r²SCAN_eV": -0.48, "of_which_the_change_from_the_perfect_film_eV": -0.82, "absorption_in_the_perfect_film": {"cross-section_in_Mb_at_every_0.5_eV_from_528_eV": {"r²SCAN, whole hole": "0.00 0.00 0.00 0.00 0.00 0.00 0.01 0.06 0.14 0.27 0.42 0.62 0.94 1.29 1.42 1.22 0.92 0.73 0.67 0.75 0.82 0.81 0.71 0.55 0.49 0.47 0.45 0.44 0.42 0.41 0.40 0.42 0.45 0.43 0.43 0.44 0.42 0.35 0.31 0.32 0.32", "r²SCAN, half a hole": "0.00 0.00 0.00 0.00 0.00 0.01 0.03 0.09 0.17 0.25 0.36 0.50 0.74 1.15 1.43 1.35 1.10 0.90 0.85 0.90 1.01 1.07 0.93 0.77 0.70 0.63 0.59 0.54 0.51 0.49 0.51 0.54 0.53 0.51 0.53 0.55 0.48 0.40 0.39 0.39 0.37", "LAK, whole hole": "0.00 0.00 0.00 0.00 0.00 0.00 0.02 0.07 0.16 0.28 0.42 0.64 0.99 1.32 1.38 1.12 0.84 0.66 0.62 0.72 0.78 0.78 0.68 0.52 0.47 0.47 0.44 0.43 0.41 0.40 0.39 0.41 0.43 0.41 0.41 0.43 0.42 0.35 0.31 0.32 0.32"}, "peaks_in_eV_(and_Mb)": {"r²SCAN, whole hole": "534.9 (1.43), 538.1 (0.82), 544.0 (0.45)", "r²SCAN, half a hole": "535.1 (1.44), 538.4 (1.08), 545.4 (0.55)", "LAK, whole hole": "534.8 (1.40), 538.2 (0.79), 545.7 (0.44)"}, "edge_eV": {"r²SCAN, whole hole": 532.43, "r²SCAN, half a hole": 532.48, "LAK, whole hole": 532.38}, "mean_energy_eV": {"r²SCAN, whole hole": 538.7, "r²SCAN, half a hole": 539.04, "LAK, whole hole": 538.67}}, "absorption_with_the_defect": {"cross-section_in_Mb_at_every_0.5_eV_from_528_eV": {"r²SCAN, whole hole": "0.00 0.00 0.00 0.00 0.00 0.02 0.07 0.15 0.26 0.38 0.49 0.69 0.98 1.10 0.97 0.79 0.72 0.74 0.81 0.89 0.90 0.84 0.71 0.59 0.49 0.46 0.44 0.38 0.35 0.38 0.40 0.37 0.35 0.33 0.34 0.37 0.38 0.39 0.38 0.38 0.38", "r²SCAN, half a hole": "0.00 0.00 0.00 0.00 0.02 0.05 0.10 0.17 0.26 0.32 0.41 0.60 0.87 1.02 1.00 0.92 0.83 0.82 0.94 1.03 1.05 1.05 0.98 0.82 0.72 0.65 0.55 0.48 0.48 0.51 0.49 0.45 0.42 0.40 0.43 0.43 0.44 0.43 0.42 0.42 0.42", "LAK, whole hole": "0.00 0.00 0.00 0.00 0.00 0.02 0.08 0.15 0.26 0.38 0.50 0.73 1.01 1.10 0.93 0.74 0.69 0.73 0.80 0.86 0.87 0.80 0.68 0.56 0.47 0.45 0.43 0.37 0.34 0.36 0.39 0.36 0.34 0.33 0.33 0.37 0.38 0.38 0.38 0.37 0.37"}, "peaks_in_eV_(and_Mb)": {"r²SCAN, whole hole": "534.4 (1.10), 537.8 (0.91), 542.9 (0.40)", "r²SCAN, half a hole": "534.6 (1.02), 538.4 (1.06), 542.5 (0.51)", "LAK, whole hole": "534.4 (1.10), 537.8 (0.88), 543.0 (0.39)"}, "edge_eV": {"r²SCAN, whole hole": 531.95, "r²SCAN, half a hole": 531.96, "LAK, whole hole": 531.96}, "mean_energy_eV": {"r²SCAN, whole hole": 538.62, "r²SCAN, half a hole": 538.93, "LAK, whole hole": 538.59}}, "change_from_the_perfect_film_eV": {"edge": {"r²SCAN, whole hole": -0.48, "r²SCAN, half a hole": -0.52, "LAK, whole hole": -0.42}, "mean energy": {"r²SCAN, whole hole": -0.08, "r²SCAN, half a hole": -0.11, "LAK, whole hole": -0.08}}, "run_times": ["r²SCAN ground state, with core levels and field gradients, in VASP, 2 runs (149 to 150 atoms): 395 to 533 s each on 16 vCPUs (AMD EPYC).", "r²SCAN single point with a core hole, and its absorption at that density, in VASP, 2 runs (149 to 150 atoms): 1,029 to 1,321 s each on 16 vCPUs (AMD EPYC).", "r²SCAN single point with half a core hole, and its absorption at that density, in VASP, 2 runs (149 to 150 atoms): 1,251 to 1,257 s each on 16 vCPUs (AMD EPYC).", "LAK single point with a core hole, and its absorption at that density, in VASP, 2 runs (149 to 150 atoms): 1,107 to 1,418 s each on 16 vCPUs (AMD EPYC).", "LAK ground state, with core levels and field gradients, in VASP, 2 runs (149 to 150 atoms): 390 to 449 s each on 16 vCPUs (Intel Xeon)."]}